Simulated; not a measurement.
{"formula": "TiCo2B4", "space_group": "Immm", "property": "surface energy and work function", "of": {"face": "(0 0 1)", "termination": "Co, with B at 0.43 Å beneath it as cut"}, "method": {"name": "r²SCAN on a slab", "program": "dft", "known_error": "In our r²SCAN tests, work functions were 0.2 eV too low on average and up to 0.7 (37 faces of 16 crystals), and five elements' mean surface energies within 21% of measurement; compounds' are untested."}, "notes": ["The slab has no spin, so any moment that Co would take up at the face is left out.", "The surface stress is rough: in our test on one face of a metal, it went from 0.8 to 1.9 N/m with the mesh and the thickness.", "The cut breaks 43.6 Co–Co (2.66 Å) and 21.8 Co–B (2.01 Å) bonds per nm², for the two new faces together.", "The slab is bare and stoichiometric. A learned potential (PET-OMat) chose its cut and starting positions, from which r²SCAN relaxed it. A reconstruction may have been missed, and no other thickness was tried.", "The remaining notes are on the crystal's structure and ground state.", "r²SCAN puts the magnetic metals Cr, Fe and Co too low in energy beside many of their compounds, so one that has been made can seem unstable, most of all where that element is among its competing phases."], "structure": {"cell": {"a": 2.987, "b": 3.069, "c": 12.247}, "sites": [["Ti", "2a", 0, 0, 0], ["Co", "4j", 0.5, 0, 0.1857], ["B", "4i", 0, 0, 0.4267], ["B", "4j", 0.5, 0, 0.3497]], "relaxed_in": "r²SCAN", "starting_structure": "a calculated one from the Alexandria database", "slab": {"atoms": 21, "thickness_A": 18.4, "surface_cell": {"a": 2.99, "b": 3.07, "gamma": 90.0}}}, "values": {"surface_energy_J_per_m2": 2.89, "work_function_eV": 5.06, "tensile_surface_stress_averaged_over_directions_N_per_m": 3.5, "outer_atoms_move_out_from_slab_middle_A": {"Co": -0.07}}, "ground_state": {"method": "r²SCAN", "program": "dft", "energy_above_hull_meV_per_atom": 60, "magnetic_order": "none"}, "run_times": {"this_property": ["The learned potential PET-OMat, first guess at the structure, which DFT may not use (7 atoms): 8 s on 4 vCPUs (Intel Xeon).", "The learned potential PET-OMat, screening and relaxations of candidate slabs, 4 runs (at most 112 atoms): from 42 s (1 face) to 2.2 min (13 faces) on 16 vCPUs, summing to 4.8 min.", "r²SCAN relaxation in a fixed cell, 5 runs (cell with vacuum): from 48 s (21 atoms, 156 k-points, 5 steps) to 96 s (56 atoms, 39 k-points, 5 steps) on 16 vCPUs (Intel Xeon), summing to 5.6 min.", "r²SCAN single point, 9 runs: from 19 s (14 atoms, 2,090 k-points) to 86 s (28 atoms, 171 k-points, cell with vacuum) on 16 vCPUs (Intel Xeon), summing to 6.7 min.", "r²SCAN single point (7 atoms, 3,762 k-points): 71 s on 4 vCPUs (Intel Xeon 6975P-C).", "Together these used 4.6 vCPU-hours.", "These runs were for 5 cuts of its faces together."]}}